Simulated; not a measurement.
{"formula": "BaNiN", "space_group": "Pnma", "property": "altermagnetism and spin splitting", "method": {"name": "r²SCAN", "program": "dft", "known_error": "Its classing of a given order agreed with a second analysis for all 137 antiferromagnets in our tests, so it is as sure as the calculated order and structure."}, "notes": ["The remaining notes are on the crystal's structure and ground state.", "r²SCAN can give a metal moments that are too large, or that the real one lacks, and can choose the wrong order."], "caution": "The crystal's structure or ground state is in some doubt; see the notes after the results.", "structure": {"cell": {"a": 9.647, "b": 13.664, "c": 5.422}, "sites": [["Ba", "4c", 0.0053, 0.25, 0.0195], ["Ba", "8d", 0.1729, 0.0874, 0.4716], ["Ni", "4a", 0, 0, 0], ["Ni", "8d", 0.1444, 0.6624, 0.4387], ["N", "4c", 0.282, 0.25, 0.1512], ["N", "8d", 0.0721, 0.5769, 0.2252]], "relaxed_in": "r²SCAN", "starting_structure": "a measured one from the Crystallography Open Database"}, "values": {"is_altermagnet": false, "largest_spin_moment_within_a_sphere_μB": 0.49, "best_other_order_less_best_altermagnet_meV_per_magnetic_atom": -24}, "ground_state": {"method": "r²SCAN", "program": "dft", "energy_above_hull_meV_per_atom": 0, "magnetic_order": "antiferromagnetic"}, "notes_on_the_results": {"notes": ["In the calculated order, spins are opposed in half of the Ni2–Ni2 pairs at 2.39 Å. An element's sites are numbered as they come in the structure. The real crystal's pattern can be another.", "It isn't an altermagnet, since a translation takes one spin's atoms to the other's, which makes the two spins' bands the same at every k-point. Of the orders that were searched, the best altermagnet lies 24 meV per Ni higher.", "The remaining notes are on the crystal's structure and ground state.", "Without a U, r²SCAN may turn an insulating nitride with moments into a metal: in our tests HSE06 opened a gap of over 0.3 eV in 12 of 40 such metals."]}}